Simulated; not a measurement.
{"formula": "CaZrTi2O7", "space_group": "C2/c", "property": "relaxed structure and formation energy", "method": {"name": "r²SCAN", "program": "dft", "known_error": "On oxides and halides in our tests, it missed measured formation enthalpies by 0.07 eV per atom and volumes by 1% on average. Its competing phases and elements may have used any of our builds. Put on one zero, their energies agreed within 0.13 meV per atom in nine of ten, but about one magnetic run in fifty ended in another state."}, "notes": ["A learned potential took the relaxation's first steps, and DFT finished it. No distortion of lower symmetry was looked for, except any that an order of spins or orbitals brings, so the crystal may be unstable against one.", "The hull is built from a list of measured and predicted phases of these elements, in the same method. Most of those were relaxed by a learned potential and then loosely by DFT, which in a few left the potential's cell as it was.", "In our tests the cohesive energies of 22 transition metals missed by 0.4 eV per atom on average, and a compound carries its elements' errors in proportion.", "A label such as Ti1 counts that element's sites, in the structure's order.", "The formation energy is relative to fcc Ca, ω-Zr (lower in r²SCAN than its usual form), ω-Ti (lower in r²SCAN than its usual form) and O₂ molecules.", "In a wide-gap oxide of Ti, V, Nb, Ta, Mo or W, the gap in r²SCAN is typically 0 to 15% below the measured edge of absorption, by our tests."], "structure": {"cell": {"a": 12.428, "b": 7.298, "c": 11.396, "beta": 100.54}, "sites": [["Ca", "8f", 0.1281, 0.1255, 0.0081], ["Zr", "8f", 0.1239, 0.3786, 0.4756], ["Ti", "4e", 0, 0.0367, 0.25], ["Ti", "4e", 0, 0.622, 0.25], ["Ti", "8f", 0.2458, 0.3625, 0.2453], ["O", "8f", 0.0023, 0.3784, 0.5816], ["O", "8f", 0.0288, 0.1359, 0.3983], ["O", "8f", 0.1007, 0.1617, 0.7796], ["O", "8f", 0.1142, 0.4512, 0.2922], ["O", "8f", 0.1928, 0.1314, 0.2199], ["O", "8f", 0.2075, 0.4151, 0.0715], ["O", "8f", 0.209, 0.1706, 0.5823]], "relaxed_in": "r²SCAN", "before_relaxation": {"source": "a calculated one from the Open Quantum Materials Database", "space_group": "C2/c", "cell": {"a": 12.43, "b": 7.289, "c": 11.404, "beta": 100.42}, "sites": [["Ca", "8f", 0.1278, 0.1247, 0.0078], ["Zr", "8f", 0.1235, 0.38, 0.474], ["Ti", "4e", 0, 0.04, 0.25], ["Ti", "4e", 0, 0.6237, 0.25], ["Ti", "8f", 0.2468, 0.3632, 0.2443], ["O", "8f", 0.001, 0.3786, 0.5807], ["O", "8f", 0.0288, 0.1363, 0.401], ["O", "8f", 0.1006, 0.1626, 0.7822], ["O", "8f", 0.114, 0.4491, 0.29], ["O", "8f", 0.1902, 0.1275, 0.2203], ["O", "8f", 0.2082, 0.4121, 0.0708], ["O", "8f", 0.2088, 0.1707, 0.5824]]}}, "values": {"formation_energy_eV_per_atom": -3.498, "energy_above_hull_meV_per_atom": 7, "cohesive_energy_eV_per_atom": 6.86, "band_gap_eV": 3.4, "gap_is_direct": false, "least_direct_gap_eV": 3.44, "density_g_per_cm3": 4.43, "volume_Å3_per_atom": 11.55, "magnetic_order": "none", "dimensions_of_bonding": 3, "is_polar": false, "nearest_neighbours_Å": {"Ti–O": 1.81, "Zr–O": 2.03, "Ca–O": 2.39}, "neighbours": {"Ca": "8 O at 2.39 to 2.58 Å [distorted CaO₈ cube]", "Zr": "7 O at 2.03 to 2.38 Å", "Ti1": "6 O (2 at 1.81, 2 at 1.90 and 2 at 2.58 Å)", "Ti2": "6 O (2 at 1.88, 2 at 1.92 and 2 at 2.00 Å) [TiO₆ octahedron, angles 76 to 97°]", "Ti3": "6 O at 1.81 to 2.12 Å [TiO₆ octahedron, uneven bonds, angles 78 to 103°]", "O1": "1 Ti at 1.92 Å, 2 Zr at 2.10 and 2.38 Å and 1 Ca at 2.54 Å", "O2 and O6": "1 Ti at 1.81 to 1.99 Å, 1 Zr at 2.03 to 2.22 Å and 2 Ca at 2.39 to 2.48 Å", "O3": "3 Ti (1 at 1.90, 1 at 1.99 and 1 at 2.00 Å) and 1 Ca at 2.58 Å", "O4": "2 Ti at 1.88 and 1.92 Å (142° apart) and 1 Zr at 2.14 Å", "O5": "3 Ti (1 at 1.81, 1 at 2.12 and 1 at 2.58 Å, the nearest two 136° apart) and 1 Ca at 2.40 Å", "O7": "1 Ti at 1.96 Å, 2 Zr at 2.11 and 2.32 Å and 1 Ca at 2.47 Å"}, "shortest_distances_of_other_pairs_Å": {"Ti–Ti": 3.03, "Zr–Ti": 3.26, "Ca–Ti": 3.3, "Ca–Zr": 3.55, "Ca–Ca": 3.57, "Zr–Zr": 3.61}, "lowest_mixture_of_other_formulas": [{"formula": "CaTi2O5", "space_group": "Pbam", "share_of_atoms": 0.727, "formation_energy_eV_per_atom": -3.408, "structure_is_by_analogy": true}, {"formula": "ZrO2", "space_group": "P2_1/c", "share_of_atoms": 0.273, "formation_energy_eV_per_atom": -3.742, "structure_is_from": "the Materials Project"}], "energy_above_that_mixture_meV_per_atom": 1}, "measured": ["Measured: formation enthalpy -3713.8 kJ/mol, or -3.4992 eV/atom (zirconolite, 298.15 K, oxide melt solution calorimetry).", "Measured: formation enthalpy -3713.8 kJ/mol (zirconolite, 298.15 K, oxide melt solution calorimetry)."], "notes_on_the_results": {"notes": ["Through its 8 O, Ca shares edges with 2 Ca, 4 Zr and 6 Ti. Through its 7 O, Zr shares edges with 4 Ca, 2 Zr and 2 Ti, and corners with 4 Ti. Through its 6 O, Ti1 shares edges with 4 Ca and 3 Ti, and corners with 2 Zr and 2 Ti (Ti–O–Ti 123°). Through its 6 O, Ti2 shares edges with 2 Ca, 2 Zr and 1 Ti, and corners with 2 Zr and 4 Ti (Ti–O–Ti 129 to 142°). Through its 6 O, Ti3 shares edges with 3 Ca, 1 Zr and 1 Ti, and corners with 2 Zr and 5 Ti (Ti–O–Ti 123 to 142°).", "The crystal lies 7 meV per atom above another structure of this formula, one from the Materials Project in space group P-1. That structure has a formation energy of −3.506 eV per atom and 11.5 Å³ per atom, and is listed with 44 atoms in its primitive cell. On its own mesh of k-points, that structure's gap is 3.5 eV in r²SCAN.", "No moments survive from a start with parallel spins.", "The band gap is indirect, from the zone-boundary point k = (1, 0, 0) to a point near k = (1, 0.27, 0). At their nearest, the two edges' k-points lie 0.23 Å⁻¹ apart. The least direct gap lies at the zone-boundary point k = (1, 0, 0). Here k is in the reciprocal axes of the conventional cell."]}, "run_times": {"relaxation_and_ground_state": ["The learned potential PET-MAD, first guess at the structure, which DFT may not use (44 atoms): 15 s on 4 vCPUs (AMD EPYC).", "r²SCAN single point, 2 runs (44 atoms): 15 s (24 k-points, spin-polarised) and 25 s (75 k-points) on 16 vCPUs (AMD EPYC).", "r²SCAN relaxation (44 atoms, 24 k-points, 7 steps): 18 s on 16 vCPUs (AMD EPYC).", "r²SCAN single point with band energies, 2 runs (44 atoms, 24 k-points): 10 s (bands at 13 k-points) and 26 s (bands at 56 k-points) on 16 vCPUs (AMD EPYC).", "Together these used 26 vCPU-minutes."]}}